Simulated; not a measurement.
{"formula": "Tl3AsSe3", "space_group": "R3m", "property": "the elastic constants, and the bulk, shear and Young's moduli", "method": {"name": "small strains, starting from the crystal as relaxed in r²SCAN+D3", "program": "our DFT code", "run_in": "r²SCAN+D3", "as_run": ["Our DFT code strained the relaxed crystal, in r²SCAN+D3."], "in_general": "The cell is strained slightly along each independent direction, its atoms are relaxed, and the elastic constants are read from the stresses, in the ground state's own method and magnetic order. The moduli are Hill's means for a dense polycrystal at 0 K. They say how a perfect crystal gives at first, and nothing of when it yields or breaks. Our DFT code, VASP or ABINIT gives the forces and stresses, and our own scripts fit the constants to them. Outside our DFT code they also relax the atoms, and they correct VASP's stress for its cutoff."}, "notes": ["Our DFT code strained the relaxed crystal, in r²SCAN+D3."], "values": {"bulk_modulus_in_GPa": 23, "shear_modulus_in_GPa": 7, "Young's_modulus_in_GPa": 20}, "structure": {"cell": {"a": 9.927, "c": 7.133}, "sites": [["Tl", "9b", 0.1292, 0.8708, 0], ["As", "3a", 0, 0, 0.5889], ["Se", "9b", 0.1254, 0.8746, 0.442]], "relaxed_in": "r²SCAN+D3", "starting_structure": "a calculated one from the Materials Project"}, "notes_on_the_results": {"notes": ["Elastic constants in GPa (atoms relaxed under strains of about 1%, x along a and y in the plane of a and b): C₁₁ = 31.2, C₁₂ = 16.4, C₁₃ = 19.1, C₃₃ = 32.0, C₄₄ = 7.9, C₁₄ = 1.3.", "A polycrystal, by Hill's mean: bulk modulus 22.6 GPa, shear modulus 7.2 GPa, Young's modulus 19.5 GPa, Poisson's ratio 0.36."]}, "run_times": {"this_calculation": ["Our DFT code, r²SCAN+D3 relaxation in a fixed cell for the elastic constants, 5 runs (7 atoms, 7×7×7 k-mesh): from 8 s (1 step) to 78 s (8 steps) on 16 vCPUs (AMD EPYC), summing to 3.9 min.", "Our DFT code, r²SCAN+D3 single point for the elastic constants (7 atoms, 7×7×7 k-mesh): 15 s on 4 vCPUs (Intel Xeon).", "Together these used 63 vCPU-minutes."]}}